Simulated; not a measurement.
{"formula": "NiRh3As2", "space_group": "Ibam", "property": "relaxed structure and formation energy", "method": {"name": "r²SCAN", "program": "dft", "known_error": "On compounds other than oxides and halides in our tests, it missed measured formation enthalpies by 0.06 eV per atom and volumes by 1.6% on average. Its competing phases and elements may have used any of our builds. Put on one zero, their energies agreed within 0.13 meV per atom in nine of ten, but about one magnetic run in fifty ended in another state."}, "notes": ["A learned potential took the relaxation's first steps, and DFT finished it. No distortion of lower symmetry was looked for, except any that an order of spins or orbitals brings, so the crystal may be unstable against one.", "The hull is built from a list of measured and predicted phases of these elements, in the same method. Most of those were relaxed by a learned potential and then loosely by DFT, which in a few left the potential's cell as it was.", "In our tests the cohesive energies of 22 transition metals missed by 0.4 eV per atom on average, and a compound carries its elements' errors in proportion.", "The states at the Fermi level are averaged over about 0.1 eV.", "A label such as Rh1 counts that element's sites, in the structure's order.", "The formation energy is relative to ferromagnetic fcc Ni, fcc Rh and black As (not its usual form)."], "values": {"formation_energy_eV_per_atom": -0.392, "energy_above_hull_meV_per_atom": 85, "cohesive_energy_eV_per_atom": 4.84, "band_gap_eV": 0.0, "states_at_fermi_level_per_eV_per_atom": 0.44, "unenhanced_sommerfeld_coefficient_mJ_per_K2_per_mol_of_atoms": 1.03, "density_g_per_cm3": 10.24, "volume_Å3_per_atom": 13.98, "magnetic_order": "none", "dimensions_of_bonding": 3, "is_polar": false, "nearest_neighbours_Å": {"Rh–As": 2.34, "Ni–As": 2.39}, "neighbours": {"Ni": "4 As at 2.39 Å, 6 Rh (2 at 2.59 and 4 at 2.88 Å) and 2 Ni at 2.63 Å [NiAs₄ tetrahedron, angles 99 to 117°]", "Rh1": "4 As at 2.43 Å, 2 Ni at 2.59 Å and 6 Rh (2 at 2.63 and 4 at 2.97 Å) [RhAs₄ tetrahedron, angles 101 to 114°]", "Rh2": "5 As at 2.34 to 2.82 Å, 2 Ni at 2.88 Å and 6 Rh (2 at 2.97, 2 at 3.05 and 2 at 3.10 Å)", "As": "7 Rh at 2.34 to 2.82 Å and 2 Ni at 2.39 Å"}, "lowest_mixture_of_other_formulas": [{"formula": "Rh2As", "space_group": "Fm-3m", "share_of_atoms": 0.5, "formation_energy_eV_per_atom": -0.525, "structure_is_from": "the Materials Project"}, {"formula": "NiRhAs", "space_group": "P4/nmm", "share_of_atoms": 0.5, "formation_energy_eV_per_atom": -0.427, "structure_is_from": "the Materials Project"}], "energy_above_that_mixture_meV_per_atom": 85}, "structure": {"cell": {"a": 5.177, "b": 12.307, "c": 5.266}, "sites": [["Ni", "4a", 0, 0, 0.25], ["Rh", "4b", 0.5, 0, 0.25], ["Rh", "8j", 0.2302, 0.1842, 0], ["As", "8j", 0.2425, 0.874, 0]], "relaxed_in": "r²SCAN", "before_relaxation": {"source": "a calculated one from the Alexandria database", "space_group": "Ibam", "cell": {"a": 5.227, "b": 12.457, "c": 5.318}, "sites": [["Ni", "4a", 0, 0, 0.25], ["Rh", "4b", 0.5, 0, 0.25], ["Rh", "8j", 0.2285, 0.1842, 0], ["As", "8j", 0.2438, 0.8739, 0]]}}, "notes_on_the_results": {"notes": ["Through its 4 As, Ni shares edges with 2 Ni and 6 Rh, and corners with 16 Rh. Through its 4 As, Rh1 shares edges with 2 Ni and 6 Rh, and corners with 4 Ni and 12 Rh (Rh–As–Rh 127 to 135°). Through its 5 As, Rh2 shares edges with 2 Ni and 10 Rh, and corners with 6 Ni and 10 Rh (Rh–As–Rh 127 to 149°).", "Another structure of this formula, one from the Materials Project in space group Pmc2_1, lies 33 meV per atom above the crystal.", "No lower state came from starting with parallel or opposed spins."]}, "run_times": {"relaxation_and_ground_state": ["The learned potential PET-OMat, first guess at the structure, which DFT may not use (12 atoms): 8 s on 4 vCPUs (AMD EPYC).", "r²SCAN single point, 9 runs (12 atoms): from 17 s (256 k-points, light settings) to 58 s (200 k-points, spin-polarised, light settings) on 4 vCPUs (Intel Xeon), summing to 5.1 min.", "r²SCAN single point, 4 runs (24 atoms, spin-polarised, light settings): from 28 s (100 k-points) to 55 s (120 k-points) on 16 vCPUs, summing to 2.9 min.", "r²SCAN relaxation (12 atoms, 240 k-points, 5 steps): 19 s on 16 vCPUs (Intel Xeon).", "r²SCAN single point with band energies (12 atoms, 256 k-points, bands at 210 k-points): 24 s on 16 vCPUs (Intel Xeon).", "Together these used 79 vCPU-minutes."]}}